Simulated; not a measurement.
{"formula": "VB2O4", "space_group": "C2/c", "property": "lattice thermal conductivity", "of": {"temperature_K": 600}, "method": {"name": "the phonons' Boltzmann equation with three-phonon, four-phonon and isotope scattering but none by spins, and wave-like tunnelling between branches, on forces from r²SCAN+U", "program": "The DFT code, phono3py 4.13 and FourPhonon 1.3, with our own scripts for the force constants", "known_error": "In our test of r²SCAN near 300 K on 44 crystals that are bonded in three dimensions, it lay typically 13% above single crystals' measured values and 50% above polycrystals', and one in ten was off by a factor of 2. None of those was a metal or a magnet, or held hydrogen."}, "notes": ["The conductivity is a mean over directions, for the perfect lattice as it is at 0 K, whether or not that survives to this temperature.", "The force constants were fitted to the forces in 50 randomly displaced supercells, with Born charges found by perturbation theory with PBEsol+U, on the crystal as relaxed in that, with a U of 2.4 eV on V.", "The forces are those of the antiferromagnetic state that was calculated, at 0 K. Heat that the spins carry is left out, and so is their scattering of phonons. That scattering would lower the lattice's part, above all where the spins are disordered. In our test at 300 K, MnF₂, MnO and MnTe, and NiO and Fe₂O₃ with a U, came out at 0.7 to 1.4 times their measured conductivities, but Cr₂O₃ at 3.4 times.", "The strongest bonds set the cubic forces' share, which says little of a loosely held atom.", "The carriers' medians are weighted by the heat that each mode carries, and that of the free path needn't be the product of the other two. These medians follow whichever modes still carry the heat, so more scattering can raise them.", "Branches are counted from the lowest at each wavevector.", "The phonons' mesh has 630 wavevectors, and a listed mode's share of the heat is that of all its equivalent wavevectors together. The modes nearest Γ also stand for the longer waves that the mesh misses, so their shares, and those of the lowest frequencies, depend on the mesh.", "Tunnelling between branches is in the conductivity, and is left out of the shares of the heat and of the medians.", "The crystal is taken as perfectly ordered, and any mixing of its elements on one kind of site, as in a solid solution, would usually lower the conductivity, and greatly if their masses differ widely.", "An element's sites are numbered in the order in which the structure lists them.", "The heat capacity and the diffusivity too are the vibrations' alone.", "Wavevectors q are in the reciprocal axes of the conventional cell.", "The remaining notes are on the crystal's structure and ground state.", "In our tests on oxides, the gap in r²SCAN with a U missed measured ones by 0.5 eV on average, and was about as often too wide as too narrow.", "r²SCAN+U can choose the wrong magnetic order, or give one to a crystal that really has none."], "values": {"conductivity_W_per_m_K": 19, "conductivity_by_axis_W_per_m_K": {"a": 16, "b": 18, "c": 23}, "principal_conductivities_W_per_m_K": [15, 18, 23], "isotopically_pure_conductivity_W_per_m_K": 19, "conductivity_in_100_nm_grains_W_per_m_K": 13, "conductivity_by_axis_within_one_100_nm_grain_W_per_m_K": {"a": 11, "b": 13, "c": 16}, "frequency_below_which_heat_is_carried_in_100_nm_grains_cm-1": {"50%": 179, "90%": 597}, "percent_of_heat_by_the_lowest_three_branches_in_100_nm_grains": 64, "lattice_thermal_diffusivity_mm2_per_s": 4.4, "isochoric_heat_capacity_MJ_per_m3_K": 4.22, "heat_carriers": {"median_free_path_nm": 30, "median_speed_km_per_s": 5.1, "median_lifetime_ps": 5.0, "percent_of_heat_capacity_that_carries_half_the_heat": 1.3}, "frequency_below_which_heat_is_carried_cm-1": {"50%": 147, "90%": 438}, "percent_of_heat_by_frequency_cm-1": {"0 to 100": 30, "100 to 200": 40, "200 to 300": 12, "300 to 400": 6, "400 to 500": 4, "500 to 600": 2, "600 to 700": 3, "over 700": 4}, "percent_of_heat_by_branch": {"1": 30, "2": 24, "3": 20, "4": 2, "5": 1, "6": 1, "7 to 42": 21}, "modes_that_carry_the_most_heat": [{"branch": 1, "at": "q = (1/5, 1/7, 0)", "equivalent_wavevectors": 4, "frequency_cm-1": 55, "speed_km_per_s": 5.2, "lifetime_ps": 54, "percent_of_heat": 2.9}, {"branch": 2, "at": "q = (1/5, 0, −1/9)", "equivalent_wavevectors": 2, "frequency_cm-1": 57, "speed_km_per_s": 5.9, "lifetime_ps": 53, "percent_of_heat": 2.2}, {"branch": 3, "at": "q = (0, 0, 1/9)", "equivalent_wavevectors": 2, "frequency_cm-1": 89, "speed_km_per_s": 9.9, "lifetime_ps": 18, "percent_of_heat": 2.2}, {"branch": 3, "at": "q = (1/5, 0, 0)", "equivalent_wavevectors": 2, "frequency_cm-1": 66, "speed_km_per_s": 8.9, "lifetime_ps": 25, "percent_of_heat": 2.0}, {"branch": 1, "at": "q = (0, 1/7, 1/9)", "equivalent_wavevectors": 4, "frequency_cm-1": 61, "speed_km_per_s": 5.2, "lifetime_ps": 28, "percent_of_heat": 1.6}, {"branch": 3, "at": "q = (1/5, 1/7, −1/9)", "equivalent_wavevectors": 4, "frequency_cm-1": 123, "speed_km_per_s": 9.4, "lifetime_ps": 8.9, "percent_of_heat": 1.6}, {"branch": 2, "at": "q = (1/5, 1/7, 0)", "equivalent_wavevectors": 4, "frequency_cm-1": 67, "speed_km_per_s": 6.0, "lifetime_ps": 20, "percent_of_heat": 1.5}, {"branch": 1, "at": "q = (1/5, 1/7, 1/9)", "equivalent_wavevectors": 4, "frequency_cm-1": 76, "speed_km_per_s": 5.2, "lifetime_ps": 32, "percent_of_heat": 1.4}], "heat_capacity_weighted_anharmonic_linewidth_percent_of_frequency": 1.3, "cubic_forces_at_classical_thermal_displacements_percent_of_harmonic": 15, "four_phonon_percent_of_heat_carrying_phonons_scattering": 5, "tunnelling_percent_of_conductivity": 4}, "structure": {"cell": {"a": 9.576, "b": 5.574, "c": 4.443, "beta": 108.67}, "sites": [["V", "4e", 0, 0.1413, 0.25], ["B", "8f", 0.1864, 0.3928, 0.8752], ["O", "8f", 0.1389, 0.4128, 0.5334], ["O", "8f", 0.1481, 0.1508, 0.9797]], "relaxed_in": "r²SCAN+U (U = 1 eV on V)", "starting_structure": "a calculated one from the Open Quantum Materials Database"}, "ground_state": {"method": "r²SCAN+U", "program": "dft", "energy_above_hull_meV_per_atom": 0, "magnetic_order": "antiferromagnetic"}, "notes_on_the_results": {"notes": ["The direction of the lowest principal value lies 3° from the normal to b and c.", "The conductivity would be 6% higher without four-phonon scattering, and unchanged in the relaxation-time approximation.", "Our own correction for the longest sound waves, which phono3py's mesh samples poorly, gives 11% of the conductivity.", "The grains' walls are taken to scatter every phonon. The conductivity in grains includes 0.75 W/(m K) of tunnelling, which was calculated again with the walls' scattering added to the modes' widths. The values by axis within one grain include tunnelling.", "Tunnelling isn't calculated again for the mean values without four-phonon scattering and with one isotope of each element, but is held at 0.74 W/(m K).", "By the fitted force constants, the lowest optical mode at Γ is 243 cm⁻¹, with 88% of its kinetic energy on V and 11% on O; and the lowest mode of the waves that double the cell, at q = (1/2, 1/2, 0), is 164 cm⁻¹, with 57% of its kinetic energy on O (38% on O1 and 19% on O2), 27% on V and 16% on B. A mode can be low because its atoms are heavy, so these shares needn't show which atom is held most loosely.", "A separate calculation of its harmonic spectrum, by frozen waves, found no imaginary mode at its own wavevectors."]}, "run_times": {"this_property": ["Drawing of randomly displaced supercells: 3 s on 4 vCPUs (Intel Xeon).", "r²SCAN+U single point, 54 runs (spin-polarised): from 14 s (112 atoms, 4 k-points) to 57 s (140 atoms, 2×2×2 k-mesh) on 16 vCPUs (AMD EPYC), summing to 25 min.", "PBEsol+U single point (28 atoms, 40 k-points, spin-polarised): 13 s on 4 vCPUs (AMD EPYC).", "PBEsol+U single point (28 atoms, 192 k-points, spin-polarised): 12 s on 16 vCPUs (AMD EPYC).", "PBEsol+U relaxation (28 atoms, 40 k-points, spin-polarised, 6 steps): 12 s on 16 vCPUs (AMD EPYC).", "PBEsol+U single point with band energies, 2 runs (28 atoms, 192 k-points, spin-polarised): 13 s (bands at 32 k-points) and 27 s (bands at 98 k-points) on 16 vCPUs (AMD EPYC).", "PBEsol+U DFPT permittivity and Born charges with their ground state (28 atoms, 40 k-points, further k-points of its own for the field's response, spin-polarised): 25 s on 16 vCPUs (AMD EPYC).", "phono3py and FourPhonon, phonon Boltzmann transport with three-phonon scattering and randomly sampled four-phonon processes, after a fit of force constants to given forces (14 atoms, 630 three-phonon q-points): 7.6 min on 16 vCPUs (AMD EPYC).", "Together these used 9.1 vCPU-hours."]}}